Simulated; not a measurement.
{"series": "A film of wurtzite Al₀.₆₇Sc₀.₃₃N (0001), 8 cation planes thick, at the polar bulk's lattice, between Mo(110) electrodes", "what_changes": "the interlayer, one plane thick, at the top face", "about": "These values are gathered from the members' own records, and the series may have further members that aren't given here. A pair of members is compared in the methods that have both. The methods disagree on it if two put it in opposite orders, each by more than any stated margin, and it's otherwise too close to tell if one is within that margin. Signs are counted likewise. A percentage is null where the mean size is within the margin. Agreement between methods doesn't show that they're right.", "quantities": [{"quantity": "the electron barrier at the top electrode, with the polarisation pointing towards it, with HSE06's band edges, in eV", "methods_and_checks": ["Each is a shorted, periodic stack at 0 K, relaxed in r²SCAN+rVV10 in VASP from one domain, with interfaces that the learned potential PET-MAD proposed. The other methods are single points on that structure. The electrodes are strained onto the film, by amounts and in cells that can differ between members. An alloy is one ordered arrangement. A stack with an electrode of pure Fe, Co or Ni has collinear spin, and any other has no spin, even if it's magnetic. A barrier is the distance from the Fermi level to the film's band edge, extrapolated to its outermost cations along the straight line of the electrostatic potential at its middle's atoms, whose slope is the field. In a polar (001) fluorite that line is fitted with a tail from each face, which falls to 31% a plane, so its field is the one that the middle would have without the faces' distortions. The values with HSE06's edges are r²SCAN+rVV10's, moved by HSE06's shift of the edge in the film's bulk, so for one bulk their changes are r²SCAN+rVV10's own. These ideal interfaces miss our marks against measured ones, which are rough, oxidised and full of defects. Our 52 barriers with HSE06's edges are a mean of 0.6 eV (28%) off, counting three that we couldn't calculate as wholly wrong, and their changes between electrodes 0.47 eV (94%), with 71% of signs right. In GaN the Fermi level always came out too near the valence band, by up to 1.2 eV. In our own tests, HSE06 in the whole stack differed from its edges alone by a mean of 0.15 eV, and by up to 0.7 (25%). An electrode twice as thick moved two stacks' barriers by up to 0.07 eV (3%), and Quantum ESPRESSO matched VASP's PBEsol barriers to a mean of 0.01 eV (under 1%). Faces of nearly the same energy can have very different barriers, and the search can miss a lower one. Between HfO₂, Hf₀.₅Zr₀.₅O₂ and ZrO₂ on one electrode, beyond the usual shift between those films, 30% of the barriers differed by over 0.25 eV (14% of their mean), and the worst by 2.5 eV, which can reverse the change on switching. So such a difference may come from the face that was found, and not from the film or electrode."], "members": [{"member": "Al in place of all the outermost cations", "HSE06's edges on r²SCAN+rVV10's line-up": 1.7}, {"member": "Al in place of the metal of the electrode's first plane", "note": "It has doubts on a distorted electrode and the k-mesh.", "HSE06's edges on r²SCAN+rVV10's line-up": 1.72}, {"member": "Ga in place of all the outermost cations", "HSE06's edges on r²SCAN+rVV10's line-up": 2.39}, {"member": "Hf in place of all the outermost cations", "HSE06's edges on r²SCAN+rVV10's line-up": 1.37}, {"member": "In in place of all the outermost cations", "note": "The film is reconstructed at the face that the polarisation points towards, which can move a barrier by several tenths of an eV. ", "HSE06's edges on r²SCAN+rVV10's line-up": 1.45}, {"member": "Mg in place of all the outermost cations", "note": "The film is reconstructed at the face that the polarisation points towards, which can move a barrier by several tenths of an eV. ", "HSE06's edges on r²SCAN+rVV10's line-up": 1.35}, {"member": "Nb in place of the metal of the electrode's first plane", "HSE06's edges on r²SCAN+rVV10's line-up": 1.71}, {"member": "Pt in place of the metal of the electrode's first plane", "note": "It has doubts on a distorted electrode.", "HSE06's edges on r²SCAN+rVV10's line-up": 1.95}, {"member": "Ru in place of the metal of the electrode's first plane", "note": "It has doubts on a distorted electrode.", "HSE06's edges on r²SCAN+rVV10's line-up": 1.64}, {"member": "Sc in place of all the outermost cations", "note": "The film is reconstructed at the face that the polarisation points away from, which can move a barrier by several tenths of an eV. ", "HSE06's edges on r²SCAN+rVV10's line-up": 2.62}, {"member": "Si in place of all the outermost cations", "note": "The film is reconstructed at both faces, which can move a barrier by several tenths of an eV. ", "HSE06's edges on r²SCAN+rVV10's line-up": 2.39}, {"member": "Ta in place of the metal of the electrode's first plane", "note": "It has doubts on the k-mesh.", "HSE06's edges on r²SCAN+rVV10's line-up": 1.81}, {"member": "Ti in place of the metal of the electrode's first plane", "note": "It has doubts on the k-mesh. ", "HSE06's edges on r²SCAN+rVV10's line-up": 1.2}, {"member": "W in place of the metal of the electrode's first plane", "note": "It has doubts on the k-mesh.", "HSE06's edges on r²SCAN+rVV10's line-up": 1.84}, {"member": "Y in place of all the outermost cations", "note": "The film is reconstructed at the face that the polarisation points away from, which can move a barrier by several tenths of an eV. It has doubts on spin. ", "HSE06's edges on r²SCAN+rVV10's line-up": 2.11}, {"member": "no change", "HSE06's edges on r²SCAN+rVV10's line-up": 1.77}]}, {"quantity": "the electron barrier at the top electrode, with the polarisation pointing towards it, in eV", "methods_and_checks": ["Each is a shorted, periodic stack at 0 K, relaxed in r²SCAN+rVV10 in VASP from one domain, with interfaces that the learned potential PET-MAD proposed. The other methods are single points on that structure. The electrodes are strained onto the film, by amounts and in cells that can differ between members. An alloy is one ordered arrangement. A stack with an electrode of pure Fe, Co or Ni has collinear spin, and any other has no spin, even if it's magnetic. A barrier is the distance from the Fermi level to the film's band edge, extrapolated to its outermost cations along the straight line of the electrostatic potential at its middle's atoms, whose slope is the field. In a polar (001) fluorite that line is fitted with a tail from each face, which falls to 31% a plane, so its field is the one that the middle would have without the faces' distortions. These ideal interfaces miss our marks against measured ones, which are rough, oxidised and full of defects. Our 52 barriers with HSE06's edges are a mean of 0.6 eV (28%) off, counting three that we couldn't calculate as wholly wrong, and their changes between electrodes 0.47 eV (94%), with 71% of signs right. In GaN the Fermi level always came out too near the valence band, by up to 1.2 eV. In our own tests, HSE06 in the whole stack differed from its edges alone by a mean of 0.15 eV, and by up to 0.7 (25%). An electrode twice as thick moved two stacks' barriers by up to 0.07 eV (3%), and Quantum ESPRESSO matched VASP's PBEsol barriers to a mean of 0.01 eV (under 1%). Faces of nearly the same energy can have very different barriers, and the search can miss a lower one. Between HfO₂, Hf₀.₅Zr₀.₅O₂ and ZrO₂ on one electrode, beyond the usual shift between those films, 30% of the barriers differed by over 0.25 eV (14% of their mean), and the worst by 2.5 eV, which can reverse the change on switching. So such a difference may come from the face that was found, and not from the film or electrode."], "members": [{"member": "Al in place of all the outermost cations", "r²SCAN+rVV10": 1.36, "PBEsol": 1.08, "LDA": 1.03, "RPBE": 1.19, "TASK": 1.72}, {"member": "Al in place of the metal of the electrode's first plane", "note": "It has doubts on a distorted electrode and the k-mesh.", "r²SCAN+rVV10": 1.38, "PBEsol": 1.09, "LDA": 1.02, "RPBE": 1.21, "TASK": 1.77}, {"member": "Ga in place of all the outermost cations", "r²SCAN+rVV10": 2.05, "PBEsol": 1.7, "LDA": 1.66, "RPBE": 1.81}, {"member": "Hf in place of all the outermost cations", "r²SCAN+rVV10": 1.04, "PBEsol": 0.76, "LDA": 0.72, "RPBE": 0.85, "TASK": 1.4}, {"member": "In in place of all the outermost cations", "note": "The film is reconstructed at the face that the polarisation points towards, which can move a barrier by several tenths of an eV. ", "r²SCAN+rVV10": 1.11, "PBEsol": 0.86, "LDA": 0.81, "RPBE": 0.95}, {"member": "Mg in place of all the outermost cations", "note": "The film is reconstructed at the face that the polarisation points towards, which can move a barrier by several tenths of an eV. ", "r²SCAN+rVV10": 1.01, "PBEsol": 0.78, "LDA": 0.7, "RPBE": 0.89}, {"member": "Nb in place of the metal of the electrode's first plane", "r²SCAN+rVV10": 1.37, "PBEsol": 1.1, "LDA": 1.04, "RPBE": 1.21, "TASK": 1.71}, {"member": "Pt in place of the metal of the electrode's first plane", "note": "It has doubts on a distorted electrode.", "r²SCAN+rVV10": 1.61, "PBEsol": 1.35, "LDA": 1.29, "RPBE": 1.44, "TASK": 2.0}, {"member": "Ru in place of the metal of the electrode's first plane", "note": "It has doubts on a distorted electrode.", "r²SCAN+rVV10": 1.31, "PBEsol": 1.08, "LDA": 1.04, "RPBE": 1.17, "TASK": 1.67}, {"member": "Sc in place of all the outermost cations", "note": "The film is reconstructed at the face that the polarisation points away from, which can move a barrier by several tenths of an eV. ", "r²SCAN+rVV10": 2.29, "PBEsol": 1.93, "LDA": 1.86, "RPBE": 2.05, "TASK": 2.69}, {"member": "Si in place of all the outermost cations", "note": "The film is reconstructed at both faces, which can move a barrier by several tenths of an eV. ", "r²SCAN+rVV10": 2.05, "PBEsol": 1.72, "LDA": 1.67, "RPBE": 1.83, "TASK": 2.5}, {"member": "Ta in place of the metal of the electrode's first plane", "note": "It has doubts on the k-mesh.", "r²SCAN+rVV10": 1.47, "PBEsol": 1.18, "LDA": 1.12, "RPBE": 1.3, "TASK": 1.85}, {"member": "Ti in place of the metal of the electrode's first plane", "note": "It has doubts on the k-mesh. ", "r²SCAN+rVV10": 0.86, "PBEsol": 0.65, "RPBE": 0.74, "TASK": 1.14}, {"member": "W in place of the metal of the electrode's first plane", "note": "It has doubts on the k-mesh.", "r²SCAN+rVV10": 1.5, "PBEsol": 1.23, "LDA": 1.18, "RPBE": 1.34, "TASK": 1.87}, {"member": "Y in place of all the outermost cations", "note": "The film is reconstructed at the face that the polarisation points away from, which can move a barrier by several tenths of an eV. It has doubts on spin. ", "r²SCAN+rVV10": 1.77, "PBEsol": 1.4, "LDA": 1.33, "RPBE": 1.53, "TASK": 2.21}, {"member": "no change", "r²SCAN+rVV10": 1.43, "PBEsol": 1.17, "LDA": 1.11, "RPBE": 1.27, "TASK": 1.78}]}, {"quantity": "the electron barrier at the top electrode, with the polarisation pointing away from it, with HSE06's band edges, in eV", "methods_and_checks": ["Each is a shorted, periodic stack at 0 K, relaxed in r²SCAN+rVV10 in VASP from one domain, with interfaces that the learned potential PET-MAD proposed. The other methods are single points on that structure. The electrodes are strained onto the film, by amounts and in cells that can differ between members. An alloy is one ordered arrangement. A stack with an electrode of pure Fe, Co or Ni has collinear spin, and any other has no spin, even if it's magnetic. A barrier is the distance from the Fermi level to the film's band edge, extrapolated to its outermost cations along the straight line of the electrostatic potential at its middle's atoms, whose slope is the field. In a polar (001) fluorite that line is fitted with a tail from each face, which falls to 31% a plane, so its field is the one that the middle would have without the faces' distortions. The values with HSE06's edges are r²SCAN+rVV10's, moved by HSE06's shift of the edge in the film's bulk, so for one bulk their changes are r²SCAN+rVV10's own. These ideal interfaces miss our marks against measured ones, which are rough, oxidised and full of defects. Our 52 barriers with HSE06's edges are a mean of 0.6 eV (28%) off, counting three that we couldn't calculate as wholly wrong, and their changes between electrodes 0.47 eV (94%), with 71% of signs right. In GaN the Fermi level always came out too near the valence band, by up to 1.2 eV. In our own tests, HSE06 in the whole stack differed from its edges alone by a mean of 0.15 eV, and by up to 0.7 (25%). An electrode twice as thick moved two stacks' barriers by up to 0.07 eV (3%), and Quantum ESPRESSO matched VASP's PBEsol barriers to a mean of 0.01 eV (under 1%). Faces of nearly the same energy can have very different barriers, and the search can miss a lower one. Between HfO₂, Hf₀.₅Zr₀.₅O₂ and ZrO₂ on one electrode, beyond the usual shift between those films, 30% of the barriers differed by over 0.25 eV (14% of their mean), and the worst by 2.5 eV, which can reverse the change on switching. So such a difference may come from the face that was found, and not from the film or electrode."], "members": [{"member": "Al in place of all the outermost cations", "HSE06's edges on r²SCAN+rVV10's line-up": 1.32}, {"member": "Al in place of the metal of the electrode's first plane", "note": "It has doubts on a distorted electrode and the k-mesh.", "HSE06's edges on r²SCAN+rVV10's line-up": 1.07}, {"member": "Ga in place of all the outermost cations", "HSE06's edges on r²SCAN+rVV10's line-up": 0.99}, {"member": "Hf in place of all the outermost cations", "HSE06's edges on r²SCAN+rVV10's line-up": 1.28}, {"member": "In in place of all the outermost cations", "note": "The film is reconstructed at the face that the polarisation points towards, which can move a barrier by several tenths of an eV. ", "HSE06's edges on r²SCAN+rVV10's line-up": 1.82}, {"member": "Mg in place of all the outermost cations", "note": "The film is reconstructed at the face that the polarisation points towards, which can move a barrier by several tenths of an eV. ", "HSE06's edges on r²SCAN+rVV10's line-up": 2.01}, {"member": "Nb in place of the metal of the electrode's first plane", "HSE06's edges on r²SCAN+rVV10's line-up": 1.02}, {"member": "Pt in place of the metal of the electrode's first plane", "note": "It has doubts on a distorted electrode.", "HSE06's edges on r²SCAN+rVV10's line-up": 2.23}, {"member": "Ru in place of the metal of the electrode's first plane", "note": "It has doubts on a distorted electrode.", "HSE06's edges on r²SCAN+rVV10's line-up": 1.93}, {"member": "Sc in place of all the outermost cations", "note": "The film is reconstructed at the face that the polarisation points away from, which can move a barrier by several tenths of an eV. ", "HSE06's edges on r²SCAN+rVV10's line-up": -0.13}, {"member": "Si in place of all the outermost cations", "note": "The film is reconstructed at both faces, which can move a barrier by several tenths of an eV. ", "HSE06's edges on r²SCAN+rVV10's line-up": 1.17}, {"member": "Ta in place of the metal of the electrode's first plane", "note": "It has doubts on the k-mesh.", "HSE06's edges on r²SCAN+rVV10's line-up": 1.09}, {"member": "Ti in place of the metal of the electrode's first plane", "note": "It has doubts on the k-mesh. ", "HSE06's edges on r²SCAN+rVV10's line-up": 0.83}, {"member": "W in place of the metal of the electrode's first plane", "note": "It has doubts on the k-mesh.", "HSE06's edges on r²SCAN+rVV10's line-up": 1.35}, {"member": "Y in place of all the outermost cations", "note": "The film is reconstructed at the face that the polarisation points away from, which can move a barrier by several tenths of an eV. It has doubts on spin. "}, {"member": "no change", "HSE06's edges on r²SCAN+rVV10's line-up": 1.4}]}, {"quantity": "the electron barrier at the top electrode, with the polarisation pointing away from it, in eV", "methods_and_checks": ["Each is a shorted, periodic stack at 0 K, relaxed in r²SCAN+rVV10 in VASP from one domain, with interfaces that the learned potential PET-MAD proposed. The other methods are single points on that structure. The electrodes are strained onto the film, by amounts and in cells that can differ between members. An alloy is one ordered arrangement. A stack with an electrode of pure Fe, Co or Ni has collinear spin, and any other has no spin, even if it's magnetic. A barrier is the distance from the Fermi level to the film's band edge, extrapolated to its outermost cations along the straight line of the electrostatic potential at its middle's atoms, whose slope is the field. In a polar (001) fluorite that line is fitted with a tail from each face, which falls to 31% a plane, so its field is the one that the middle would have without the faces' distortions. These ideal interfaces miss our marks against measured ones, which are rough, oxidised and full of defects. Our 52 barriers with HSE06's edges are a mean of 0.6 eV (28%) off, counting three that we couldn't calculate as wholly wrong, and their changes between electrodes 0.47 eV (94%), with 71% of signs right. In GaN the Fermi level always came out too near the valence band, by up to 1.2 eV. In our own tests, HSE06 in the whole stack differed from its edges alone by a mean of 0.15 eV, and by up to 0.7 (25%). An electrode twice as thick moved two stacks' barriers by up to 0.07 eV (3%), and Quantum ESPRESSO matched VASP's PBEsol barriers to a mean of 0.01 eV (under 1%). Faces of nearly the same energy can have very different barriers, and the search can miss a lower one. Between HfO₂, Hf₀.₅Zr₀.₅O₂ and ZrO₂ on one electrode, beyond the usual shift between those films, 30% of the barriers differed by over 0.25 eV (14% of their mean), and the worst by 2.5 eV, which can reverse the change on switching. So such a difference may come from the face that was found, and not from the film or electrode."], "members": [{"member": "Al in place of all the outermost cations", "r²SCAN+rVV10": 0.98, "PBEsol": 0.73, "LDA": 0.69, "RPBE": 0.84, "TASK": 1.36}, {"member": "Al in place of the metal of the electrode's first plane", "note": "It has doubts on a distorted electrode and the k-mesh.", "r²SCAN+rVV10": 0.74, "PBEsol": 0.51, "LDA": 0.47, "RPBE": 0.62, "TASK": 1.05}, {"member": "Ga in place of all the outermost cations", "r²SCAN+rVV10": 0.65, "PBEsol": 0.44, "LDA": 0.41, "RPBE": 0.53}, {"member": "Hf in place of all the outermost cations", "r²SCAN+rVV10": 0.94, "PBEsol": 0.74, "LDA": 0.71, "RPBE": 0.82, "TASK": 1.23}, {"member": "In in place of all the outermost cations", "note": "The film is reconstructed at the face that the polarisation points towards, which can move a barrier by several tenths of an eV. ", "r²SCAN+rVV10": 1.48, "PBEsol": 1.18, "LDA": 1.15, "RPBE": 1.29}, {"member": "Mg in place of all the outermost cations", "note": "The film is reconstructed at the face that the polarisation points towards, which can move a barrier by several tenths of an eV. ", "r²SCAN+rVV10": 1.67, "PBEsol": 1.33, "LDA": 1.29, "RPBE": 1.44}, {"member": "Nb in place of the metal of the electrode's first plane", "LDA": 0.47, "RPBE": 0.59, "TASK": 0.95}, {"member": "Pt in place of the metal of the electrode's first plane", "note": "It has doubts on a distorted electrode.", "r²SCAN+rVV10": 1.89, "PBEsol": 1.55, "LDA": 1.51, "RPBE": 1.66, "TASK": 2.4}, {"member": "Ru in place of the metal of the electrode's first plane", "note": "It has doubts on a distorted electrode.", "r²SCAN+rVV10": 1.59, "PBEsol": 1.29, "LDA": 1.26, "RPBE": 1.4, "TASK": 2.0}, {"member": "Sc in place of all the outermost cations", "note": "The film is reconstructed at the face that the polarisation points away from, which can move a barrier by several tenths of an eV. ", "r²SCAN+rVV10": -0.47, "LDA": -0.46, "RPBE": -0.41, "TASK": -0.4}, {"member": "Si in place of all the outermost cations", "note": "The film is reconstructed at both faces, which can move a barrier by several tenths of an eV. ", "r²SCAN+rVV10": 0.83, "PBEsol": 0.56, "TASK": 1.23}, {"member": "Ta in place of the metal of the electrode's first plane", "note": "It has doubts on the k-mesh.", "r²SCAN+rVV10": 0.75, "PBEsol": 0.56, "LDA": 0.53, "RPBE": 0.64, "TASK": 1.03}, {"member": "Ti in place of the metal of the electrode's first plane", "note": "It has doubts on the k-mesh. ", "RPBE": 0.43}, {"member": "W in place of the metal of the electrode's first plane", "note": "It has doubts on the k-mesh.", "r²SCAN+rVV10": 1.02, "PBEsol": 0.78, "LDA": 0.75, "RPBE": 0.87, "TASK": 1.35}, {"member": "Y in place of all the outermost cations", "note": "The film is reconstructed at the face that the polarisation points away from, which can move a barrier by several tenths of an eV. It has doubts on spin. ", "r²SCAN+rVV10": -0.44, "LDA": -0.48, "RPBE": -0.4, "TASK": -0.39}, {"member": "no change", "r²SCAN+rVV10": 1.06, "PBEsol": 0.82, "LDA": 0.79, "RPBE": 0.92, "TASK": 1.39}]}, {"quantity": "the upward polarisation in the film's middle, as a share of the bulk's at the same strain, after relaxing from the upward state", "methods_and_checks": ["Each is a shorted, periodic stack at 0 K, relaxed in r²SCAN+rVV10 in VASP from one domain, with interfaces that the learned potential PET-MAD proposed. The other methods are single points on that structure. The electrodes are strained onto the film, by amounts and in cells that can differ between members. An alloy is one ordered arrangement. A stack with an electrode of pure Fe, Co or Ni has collinear spin, and any other has no spin, even if it's magnetic. The barriers' changes on switching also miss our mark. Eight are a mean of 0.7 eV (130%) from measured ones, which is worse than guessing no change. SrRuO₃'s screening length on BaTiO₃ is 2.1 and 3.4 times two measured ones. An electrode twice as thick moved two stacks' changes by 0.05 eV (14 and 10%). Faces of nearly the same energy can have very different barriers, and the search can miss a lower one. Between HfO₂, Hf₀.₅Zr₀.₅O₂ and ZrO₂ on one electrode, beyond the usual shift between those films, 30% of the barriers differed by over 0.25 eV (14% of their mean), and the worst by 2.5 eV, which can reverse the change on switching. So such a difference may come from the face that was found, and not from the film or electrode."], "members": [{"member": "Al in place of all the outermost cations", "r²SCAN+rVV10": 1.01}, {"member": "Al in place of the metal of the electrode's first plane", "note": "It has doubts on a distorted electrode and the k-mesh.", "r²SCAN+rVV10": 1.02}, {"member": "Ga in place of all the outermost cations", "r²SCAN+rVV10": 1.05}, {"member": "Hf in place of all the outermost cations", "r²SCAN+rVV10": 0.99}, {"member": "In in place of all the outermost cations", "note": "The film is reconstructed at the face that the polarisation points towards, which can move a barrier by several tenths of an eV. ", "r²SCAN+rVV10": 1.0}, {"member": "Mg in place of all the outermost cations", "note": "The film is reconstructed at the face that the polarisation points towards, which can move a barrier by several tenths of an eV. ", "r²SCAN+rVV10": 0.99}, {"member": "Nb in place of the metal of the electrode's first plane", "r²SCAN+rVV10": 1.02}, {"member": "Pt in place of the metal of the electrode's first plane", "note": "It has doubts on a distorted electrode.", "r²SCAN+rVV10": 1.03}, {"member": "Ru in place of the metal of the electrode's first plane", "note": "It has doubts on a distorted electrode.", "r²SCAN+rVV10": 1.02}, {"member": "Sc in place of all the outermost cations", "note": "The film is reconstructed at the face that the polarisation points away from, which can move a barrier by several tenths of an eV. ", "r²SCAN+rVV10": 1.06}, {"member": "Si in place of all the outermost cations", "note": "The film is reconstructed at both faces, which can move a barrier by several tenths of an eV. ", "r²SCAN+rVV10": 1.05}, {"member": "Ta in place of the metal of the electrode's first plane", "note": "It has doubts on the k-mesh.", "r²SCAN+rVV10": 1.03}, {"member": "Ti in place of the metal of the electrode's first plane", "note": "It has doubts on the k-mesh. ", "r²SCAN+rVV10": 1.0}, {"member": "W in place of the metal of the electrode's first plane", "note": "It has doubts on the k-mesh.", "r²SCAN+rVV10": 1.03}, {"member": "Y in place of all the outermost cations", "note": "The film is reconstructed at the face that the polarisation points away from, which can move a barrier by several tenths of an eV. It has doubts on spin. ", "r²SCAN+rVV10": 1.04}, {"member": "no change", "r²SCAN+rVV10": 1.03}]}, {"quantity": "the downward polarisation in the film's middle, as a share of the bulk's at the same strain, after relaxing from the downward state", "methods_and_checks": ["Each is a shorted, periodic stack at 0 K, relaxed in r²SCAN+rVV10 in VASP from one domain, with interfaces that the learned potential PET-MAD proposed. The other methods are single points on that structure. The electrodes are strained onto the film, by amounts and in cells that can differ between members. An alloy is one ordered arrangement. A stack with an electrode of pure Fe, Co or Ni has collinear spin, and any other has no spin, even if it's magnetic. The barriers' changes on switching also miss our mark. Eight are a mean of 0.7 eV (130%) from measured ones, which is worse than guessing no change. SrRuO₃'s screening length on BaTiO₃ is 2.1 and 3.4 times two measured ones. An electrode twice as thick moved two stacks' changes by 0.05 eV (14 and 10%). Faces of nearly the same energy can have very different barriers, and the search can miss a lower one. Between HfO₂, Hf₀.₅Zr₀.₅O₂ and ZrO₂ on one electrode, beyond the usual shift between those films, 30% of the barriers differed by over 0.25 eV (14% of their mean), and the worst by 2.5 eV, which can reverse the change on switching. So such a difference may come from the face that was found, and not from the film or electrode."], "members": [{"member": "Al in place of all the outermost cations", "r²SCAN+rVV10": 1.03}, {"member": "Al in place of the metal of the electrode's first plane", "note": "It has doubts on a distorted electrode and the k-mesh.", "r²SCAN+rVV10": 1.05}, {"member": "Ga in place of all the outermost cations", "r²SCAN+rVV10": 1.06}, {"member": "Hf in place of all the outermost cations", "r²SCAN+rVV10": 1.03}, {"member": "In in place of all the outermost cations", "note": "The film is reconstructed at the face that the polarisation points towards, which can move a barrier by several tenths of an eV. ", "r²SCAN+rVV10": 0.98}, {"member": "Mg in place of all the outermost cations", "note": "The film is reconstructed at the face that the polarisation points towards, which can move a barrier by several tenths of an eV. ", "r²SCAN+rVV10": 0.98}, {"member": "Nb in place of the metal of the electrode's first plane", "r²SCAN+rVV10": 1.04}, {"member": "Pt in place of the metal of the electrode's first plane", "note": "It has doubts on a distorted electrode.", "r²SCAN+rVV10": 0.97}, {"member": "Ru in place of the metal of the electrode's first plane", "note": "It has doubts on a distorted electrode.", "r²SCAN+rVV10": 0.99}, {"member": "Sc in place of all the outermost cations", "note": "The film is reconstructed at the face that the polarisation points away from, which can move a barrier by several tenths of an eV. ", "r²SCAN+rVV10": 1.1}, {"member": "Si in place of all the outermost cations", "note": "The film is reconstructed at both faces, which can move a barrier by several tenths of an eV. ", "r²SCAN+rVV10": 1.02}, {"member": "Ta in place of the metal of the electrode's first plane", "note": "It has doubts on the k-mesh.", "r²SCAN+rVV10": 1.04}, {"member": "Ti in place of the metal of the electrode's first plane", "note": "It has doubts on the k-mesh. ", "r²SCAN+rVV10": 1.05}, {"member": "W in place of the metal of the electrode's first plane", "note": "It has doubts on the k-mesh.", "r²SCAN+rVV10": 1.03}, {"member": "Y in place of all the outermost cations", "note": "The film is reconstructed at the face that the polarisation points away from, which can move a barrier by several tenths of an eV. It has doubts on spin. ", "r²SCAN+rVV10": 1.08}]}, {"quantity": "the top electrode's electron barrier with the polarisation pointing away from it, less that with it pointing towards it, in eV", "methods_and_checks": ["Each is a shorted, periodic stack at 0 K, relaxed in r²SCAN+rVV10 in VASP from one domain, with interfaces that the learned potential PET-MAD proposed. The other methods are single points on that structure. The electrodes are strained onto the film, by amounts and in cells that can differ between members. An alloy is one ordered arrangement. A stack with an electrode of pure Fe, Co or Ni has collinear spin, and any other has no spin, even if it's magnetic. A barrier is the distance from the Fermi level to the film's band edge, extrapolated to its outermost cations along the straight line of the electrostatic potential at its middle's atoms, whose slope is the field. In a polar (001) fluorite that line is fitted with a tail from each face, which falls to 31% a plane, so its field is the one that the middle would have without the faces' distortions. A cubic electrode on a perovskite starts from one registry in both polarities, and otherwise each polarity has its own lowest interfaces. A change in their bonding can outweigh the imperfect screening, and reverse the sign. The barriers' changes on switching also miss our mark. Eight are a mean of 0.7 eV (130%) from measured ones, which is worse than guessing no change. SrRuO₃'s screening length on BaTiO₃ is 2.1 and 3.4 times two measured ones. An electrode twice as thick moved two stacks' changes by 0.05 eV (14 and 10%). Faces of nearly the same energy can have very different barriers, and the search can miss a lower one. Between HfO₂, Hf₀.₅Zr₀.₅O₂ and ZrO₂ on one electrode, beyond the usual shift between those films, 30% of the barriers differed by over 0.25 eV (14% of their mean), and the worst by 2.5 eV, which can reverse the change on switching. So such a difference may come from the face that was found, and not from the film or electrode."], "members": [{"member": "Al in place of all the outermost cations", "PBEsol": -0.35, "LDA": -0.33}, {"member": "Al in place of the metal of the electrode's first plane", "note": "It has doubts on a distorted electrode and the k-mesh.", "r²SCAN+rVV10": -0.65, "RPBE": -0.59, "TASK": -0.72}, {"member": "Ga in place of all the outermost cations", "r²SCAN+rVV10": -1.4, "PBEsol": -1.26, "LDA": -1.25, "RPBE": -1.27}, {"member": "Hf in place of all the outermost cations"}, {"member": "In in place of all the outermost cations", "note": "The film is reconstructed at the face that the polarisation points towards, which can move a barrier by several tenths of an eV. "}, {"member": "Mg in place of all the outermost cations", "note": "The film is reconstructed at the face that the polarisation points towards, which can move a barrier by several tenths of an eV. "}, {"member": "Nb in place of the metal of the electrode's first plane", "r²SCAN+rVV10": -0.69, "LDA": -0.57, "RPBE": -0.63, "TASK": -0.77}, {"member": "Pt in place of the metal of the electrode's first plane", "note": "It has doubts on a distorted electrode.", "TASK": 0.39}, {"member": "Ru in place of the metal of the electrode's first plane", "note": "It has doubts on a distorted electrode."}, {"member": "Sc in place of all the outermost cations", "note": "The film is reconstructed at the face that the polarisation points away from, which can move a barrier by several tenths of an eV. ", "r²SCAN+rVV10": -2.76, "PBEsol": -2.38, "LDA": -2.31, "RPBE": -2.46, "TASK": -3.1}, {"member": "Si in place of all the outermost cations", "note": "The film is reconstructed at both faces, which can move a barrier by several tenths of an eV. ", "r²SCAN+rVV10": -1.22, "PBEsol": -1.16, "LDA": -1.16, "RPBE": -1.15, "TASK": -1.28}, {"member": "Ta in place of the metal of the electrode's first plane", "note": "It has doubts on the k-mesh.", "r²SCAN+rVV10": -0.72, "PBEsol": -0.62, "LDA": -0.59, "RPBE": -0.66, "TASK": -0.82}, {"member": "Ti in place of the metal of the electrode's first plane", "note": "It has doubts on the k-mesh. "}, {"member": "W in place of the metal of the electrode's first plane", "note": "It has doubts on the k-mesh.", "LDA": -0.43, "RPBE": -0.47}, {"member": "Y in place of all the outermost cations", "note": "The film is reconstructed at the face that the polarisation points away from, which can move a barrier by several tenths of an eV. It has doubts on spin. ", "r²SCAN+rVV10": -2.2, "PBEsol": -1.85, "LDA": -1.8, "RPBE": -1.93, "TASK": -2.6}, {"member": "no change", "RPBE": -0.35, "TASK": -0.4}]}, {"quantity": "the top electrode's effective screening length, in Å", "methods_and_checks": ["Each is a shorted, periodic stack at 0 K, relaxed in r²SCAN+rVV10 in VASP from one domain, with interfaces that the learned potential PET-MAD proposed. The other methods are single points on that structure. The electrodes are strained onto the film, by amounts and in cells that can differ between members. An alloy is one ordered arrangement. A stack with an electrode of pure Fe, Co or Ni has collinear spin, and any other has no spin, even if it's magnetic. A barrier is the distance from the Fermi level to the film's band edge, extrapolated to its outermost cations along the straight line of the electrostatic potential at its middle's atoms, whose slope is the field. In a polar (001) fluorite that line is fitted with a tail from each face, which falls to 31% a plane, so its field is the one that the middle would have without the faces' distortions. The effective screening length is ε₀ times the barrier's change on switching, over the displacement field's. A cubic electrode on a perovskite starts from one registry in both polarities, and otherwise each polarity has its own lowest interfaces. A change in their bonding can outweigh the imperfect screening, and reverse the sign. The barriers' changes on switching also miss our mark. Eight are a mean of 0.7 eV (130%) from measured ones, which is worse than guessing no change. SrRuO₃'s screening length on BaTiO₃ is 2.1 and 3.4 times two measured ones. An electrode twice as thick moved two stacks' changes by 0.05 eV (14 and 10%). Faces of nearly the same energy can have very different barriers, and the search can miss a lower one. Between HfO₂, Hf₀.₅Zr₀.₅O₂ and ZrO₂ on one electrode, beyond the usual shift between those films, 30% of the barriers differed by over 0.25 eV (14% of their mean), and the worst by 2.5 eV, which can reverse the change on switching. So such a difference may come from the face that was found, and not from the film or electrode."], "members": [{"member": "Al in place of all the outermost cations"}, {"member": "Al in place of the metal of the electrode's first plane", "note": "It has doubts on a distorted electrode and the k-mesh.", "r²SCAN+rVV10": -0.026}, {"member": "Ga in place of all the outermost cations", "r²SCAN+rVV10": -0.054}, {"member": "Hf in place of all the outermost cations"}, {"member": "In in place of all the outermost cations", "note": "The film is reconstructed at the face that the polarisation points towards, which can move a barrier by several tenths of an eV. "}, {"member": "Mg in place of all the outermost cations", "note": "The film is reconstructed at the face that the polarisation points towards, which can move a barrier by several tenths of an eV. "}, {"member": "Nb in place of the metal of the electrode's first plane", "r²SCAN+rVV10": -0.027}, {"member": "Pt in place of the metal of the electrode's first plane", "note": "It has doubts on a distorted electrode.", "r²SCAN+rVV10": 0.012}, {"member": "Ru in place of the metal of the electrode's first plane", "note": "It has doubts on a distorted electrode.", "r²SCAN+rVV10": 0.012}, {"member": "Sc in place of all the outermost cations", "note": "The film is reconstructed at the face that the polarisation points away from, which can move a barrier by several tenths of an eV. ", "r²SCAN+rVV10": -0.103}, {"member": "Si in place of all the outermost cations", "note": "The film is reconstructed at both faces, which can move a barrier by several tenths of an eV. ", "r²SCAN+rVV10": -0.048}, {"member": "Ta in place of the metal of the electrode's first plane", "note": "It has doubts on the k-mesh.", "r²SCAN+rVV10": -0.029}, {"member": "Ti in place of the metal of the electrode's first plane", "note": "It has doubts on the k-mesh. "}, {"member": "W in place of the metal of the electrode's first plane", "note": "It has doubts on the k-mesh.", "r²SCAN+rVV10": -0.019}, {"member": "Y in place of all the outermost cations", "note": "The film is reconstructed at the face that the polarisation points away from, which can move a barrier by several tenths of an eV. It has doubts on spin. ", "r²SCAN+rVV10": -0.084}, {"member": "no change"}]}, {"quantity": "the built-in voltage, as the top's electron barrier less the bottom's at no displacement field, in V", "methods_and_checks": ["Each is a shorted, periodic stack at 0 K, relaxed in r²SCAN+rVV10 in VASP from one domain, with interfaces that the learned potential PET-MAD proposed. The other methods are single points on that structure. The electrodes are strained onto the film, by amounts and in cells that can differ between members. An alloy is one ordered arrangement. A stack with an electrode of pure Fe, Co or Ni has collinear spin, and any other has no spin, even if it's magnetic. A barrier is the distance from the Fermi level to the film's band edge, extrapolated to its outermost cations along the straight line of the electrostatic potential at its middle's atoms, whose slope is the field. In a polar (001) fluorite that line is fitted with a tail from each face, which falls to 31% a plane, so its field is the one that the middle would have without the faces' distortions. The four built-in voltages that we checked against measurements were a mean of 1.3 V (about 190%) off, and two had the wrong sign. Faces of nearly the same energy can have very different barriers, and the search can miss a lower one. Between HfO₂, Hf₀.₅Zr₀.₅O₂ and ZrO₂ on one electrode, beyond the usual shift between those films, 30% of the barriers differed by over 0.25 eV (14% of their mean), and the worst by 2.5 eV, which can reverse the change on switching. So such a difference may come from the face that was found, and not from the film or electrode."], "members": [{"member": "Al in place of all the outermost cations"}, {"member": "Al in place of the metal of the electrode's first plane", "note": "It has doubts on a distorted electrode and the k-mesh.", "PBEsol": -0.21, "RPBE": -0.19, "TASK": -0.19}, {"member": "Ga in place of all the outermost cations"}, {"member": "Hf in place of all the outermost cations"}, {"member": "In in place of all the outermost cations", "note": "The film is reconstructed at the face that the polarisation points towards, which can move a barrier by several tenths of an eV. "}, {"member": "Mg in place of all the outermost cations", "note": "The film is reconstructed at the face that the polarisation points towards, which can move a barrier by several tenths of an eV. "}, {"member": "Nb in place of the metal of the electrode's first plane"}, {"member": "Pt in place of the metal of the electrode's first plane", "note": "It has doubts on a distorted electrode.", "r²SCAN+rVV10": 0.56, "PBEsol": 0.51, "LDA": 0.51, "RPBE": 0.51}, {"member": "Ru in place of the metal of the electrode's first plane", "note": "It has doubts on a distorted electrode.", "r²SCAN+rVV10": 0.24}, {"member": "Sc in place of all the outermost cations", "note": "The film is reconstructed at the face that the polarisation points away from, which can move a barrier by several tenths of an eV. "}, {"member": "Si in place of all the outermost cations", "note": "The film is reconstructed at both faces, which can move a barrier by several tenths of an eV. "}, {"member": "Ta in place of the metal of the electrode's first plane", "note": "It has doubts on the k-mesh."}, {"member": "Ti in place of the metal of the electrode's first plane", "note": "It has doubts on the k-mesh. "}, {"member": "W in place of the metal of the electrode's first plane", "note": "It has doubts on the k-mesh.", "r²SCAN+rVV10": 0.0, "PBEsol": 0.0, "TASK": 0.0}, {"member": "Y in place of all the outermost cations", "note": "The film is reconstructed at the face that the polarisation points away from, which can move a barrier by several tenths of an eV. It has doubts on spin. ", "r²SCAN+rVV10": -0.59, "PBEsol": -0.54, "LDA": -0.54}]}, {"quantity": "the energy polarised upwards less downwards, in J/m²", "methods_and_checks": ["Each is a shorted, periodic stack at 0 K, relaxed in r²SCAN+rVV10 in VASP from one domain, with interfaces that the learned potential PET-MAD proposed. The other methods are single points on that structure. The electrodes are strained onto the film, by amounts and in cells that can differ between members. An alloy is one ordered arrangement. A stack with an electrode of pure Fe, Co or Ni has collinear spin, and any other has no spin, even if it's magnetic. These energies have no measured values to be checked against. Faces of nearly the same energy can have very different barriers, and the search can miss a lower one. Between HfO₂, Hf₀.₅Zr₀.₅O₂ and ZrO₂ on one electrode, beyond the usual shift between those films, 30% of the barriers differed by over 0.25 eV (14% of their mean), and the worst by 2.5 eV, which can reverse the change on switching. So such a difference may come from the face that was found, and not from the film or electrode."], "members": [{"member": "Al in place of all the outermost cations"}, {"member": "Al in place of the metal of the electrode's first plane", "note": "It has doubts on a distorted electrode and the k-mesh.", "r²SCAN+rVV10": 0.07, "RPBE": 0.07}, {"member": "Ga in place of all the outermost cations", "r²SCAN+rVV10": -0.81, "PBEsol": -0.66, "LDA": -0.62, "RPBE": -0.86}, {"member": "Hf in place of all the outermost cations", "r²SCAN+rVV10": -1.28, "PBEsol": -1.04, "LDA": -1.02, "RPBE": -1.19}, {"member": "In in place of all the outermost cations", "note": "The film is reconstructed at the face that the polarisation points towards, which can move a barrier by several tenths of an eV. ", "r²SCAN+rVV10": -0.73, "PBEsol": -0.46, "RPBE": -0.41}, {"member": "Mg in place of all the outermost cations", "note": "The film is reconstructed at the face that the polarisation points towards, which can move a barrier by several tenths of an eV. ", "r²SCAN+rVV10": 0.98, "PBEsol": 0.81, "LDA": 0.82, "RPBE": 0.82}, {"member": "Nb in place of the metal of the electrode's first plane", "r²SCAN+rVV10": 0.44, "PBEsol": 0.39, "LDA": 0.39}, {"member": "Pt in place of the metal of the electrode's first plane", "note": "It has doubts on a distorted electrode.", "r²SCAN+rVV10": -1.47, "PBEsol": -1.46, "LDA": -1.46, "RPBE": -1.53}, {"member": "Ru in place of the metal of the electrode's first plane", "note": "It has doubts on a distorted electrode.", "r²SCAN+rVV10": -0.8, "PBEsol": -0.79, "LDA": -0.82, "RPBE": -0.74}, {"member": "Sc in place of all the outermost cations", "note": "The film is reconstructed at the face that the polarisation points away from, which can move a barrier by several tenths of an eV. "}, {"member": "Si in place of all the outermost cations", "note": "The film is reconstructed at both faces, which can move a barrier by several tenths of an eV. "}, {"member": "Ta in place of the metal of the electrode's first plane", "note": "It has doubts on the k-mesh.", "RPBE": 0.19}, {"member": "Ti in place of the metal of the electrode's first plane", "note": "It has doubts on the k-mesh. ", "r²SCAN+rVV10": 0.99, "PBEsol": 0.83, "LDA": 0.82, "RPBE": 1.01}, {"member": "W in place of the metal of the electrode's first plane", "note": "It has doubts on the k-mesh."}, {"member": "Y in place of all the outermost cations", "note": "The film is reconstructed at the face that the polarisation points away from, which can move a barrier by several tenths of an eV. It has doubts on spin. ", "r²SCAN+rVV10": 0.08, "PBEsol": 0.33, "RPBE": 0.19}]}]}